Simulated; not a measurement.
{"formula": "AgMgGe2O6", "space_group": "C2/c", "property": "magnetic ordering temperature, exchange couplings and magnons", "method": {"name": "r²SCAN fit to collinear orders' energies, with a classical Monte Carlo", "program": "The DFT code and UppASD 6.0.2", "known_error": "Our tests had too few crystals with such spins to give its error."}, "notes": ["The couplings are from the energies of collinear orders, with the relaxed crystal held. 14 runs were made, in cells of up to 40 atoms. The k-meshes have 36 to 75 points.", "The magnons are from linear spin-wave theory without anisotropy.", "The Curie–Weiss temperature is much rougher than an ordering temperature, and can have the wrong sign where couplings compete.", "A coupling's neighbours are the number of such pairs that an atom of its first site has, on average.", "With the same couplings, quantum spins S would have mean-field and Curie–Weiss temperatures (S + 1)/S times as large as these classical ones.", "The remaining notes are on the crystal's structure and ground state.", "r²SCAN can choose the wrong magnetic order, or give one to a crystal that really has none."], "caution": "The crystal's structure or ground state is in some doubt; see the notes after the results.", "structure": {"cell": {"a": 9.822, "b": 9.718, "c": 5.148, "beta": 101.56}, "sites": [["Ag", "4e", 0, 0.0961, 0.25], ["Mg", "4e", 0, 0.7248, 0.25], ["Ge", "8f", 0.1983, 0.4093, 0.2954], ["O", "8f", 0.1141, 0.279, 0.1097], ["O", "8f", 0.1203, 0.1099, 0.6416], ["O", "8f", 0.1485, 0.4336, 0.6102]], "relaxed_in": "r²SCAN", "starting_structure": "a calculated one from the Alexandria database"}, "values": {"neel_temperature_K": 47, "mean_field_temperature_K": 77, "curie_weiss_temperature_K": -2.8, "model_keeps_the_order": true, "magnon_bandwidth_meV": 59, "fastest_magnon_speed_km_per_s": 16, "slowest_magnon_speed_km_per_s": 7.0, "mean_spins_with_what_they_induce_μB": {"Ag": 1.0}, "chief_couplings": [{"pair": "Ag–Ag", "distance_Å": 3.18, "neighbours": 2, "spins": "parallel", "J_meV": 4.77}, {"pair": "Ag–Ag", "distance_Å": 5.88, "neighbours": 2, "spins": "opposed", "J_meV": -5.37}, {"pair": "Ag–Ag", "distance_Å": 6.91, "neighbours": 4, "spins": "opposed", "J_meV": 0.12}]}, "ground_state": {"method": "r²SCAN", "program": "dft", "energy_above_hull_meV_per_atom": 85, "magnetic_order": "antiferromagnetic"}, "notes_on_the_results": {"notes": ["They are fitted to E = −Σ J e·e over pairs of unit vectors, so a positive J favours parallel spins. There are 5 couplings, out to 6.9 Å, which take in those of longer bonds. Of the couplings, 2 are too small to tell from none, and taken as none. The fit misses the energies by 0.11 meV per spin, where those energies span 20 meV per spin. Divalent silver is like divalent copper, for which KCuF₃ came out over four times too warm, and it has hardly been tested here.", "All of one atom's couplings add up to: Ag +19.8 meV. In such a sum each counts as positive where it favours this order. In the model, parallel spins lie 10 meV per spin above this order, with the structure held.", "In the model this order is stable against every small turn, so no spiral, canting or other order lies lower.", "The remaining notes are on the crystal's structure and ground state.", "Without a U, the gap in r²SCAN of a compound with moments on an open d shell can be several times too narrow."]}, "run_times": {"this_property": ["r²SCAN single point, 14 runs (spin-polarised): from 10 s (20 atoms, 75 k-points) to 26 s (40 atoms, 48 k-points) on 16 vCPUs (AMD EPYC), summing to 4.6 min.", "UppASD, classical Heisenberg Monte Carlo temperature scan with the model's ground state and spin waves (4 spins and 16 couplings per cell, supercells of some thousands of spins): 21 s on 16 vCPUs (Intel Xeon).", "Together these used 80 vCPU-minutes."]}}